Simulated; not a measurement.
{"formula": "C4H16Cl2CuN4O8", "space_group": "P-1", "property": "refractive index and optical absorption", "method": {"name": "r²SCAN+rVV10 by independent particles, moved to HSE06's gap, without excitons, local fields, phonons or spin–orbit coupling", "program": "dft", "known_error": "We have no test on magnets, and in our tests on 54 other crystals with direct gaps over 1.2 eV, it missed the refractive index measured below the gap by 3% on average."}, "notes": ["The onsets share the error of HSE06's gap. In our tests on nine magnetic oxides of copper, HSE06's gap was always wider than the measured one, by 1.4 eV on average.", "Coordinates of k are in the reciprocal axes of the conventional cell.", "The remaining notes are on the crystal's structure and ground state.", "Without a U, the gap in r²SCAN+rVV10 of a compound with moments on an open d shell can be several times too narrow.", "r²SCAN+rVV10 can choose the wrong magnetic order, or give one to a crystal that really has none."], "caution": "Some of these results are doubtful; see the notes after them.", "structure": {"cell": {"a": 5.561, "b": 7.616, "c": 7.812, "alpha": 74.18, "beta": 79.67, "gamma": 75.87}, "sites": [["N", "2i", 0.0999, 0.2478, 0.9034], ["N", "2i", 0.1107, 0.9546, 0.2444], ["H", "2i", -0.0372, 0.348, 0.9468], ["H", "2i", -0.0106, 0.0455, 0.31], ["H", "2i", 0.0879, 0.7416, 0.4869], ["H", "2i", 0.1378, 0.4309, 0.6439], ["H", "2i", 0.2602, 0.2521, 0.9465], ["H", "2i", 0.2701, 0.6693, 0.2983], ["H", "2i", 0.284, 0.9807, 0.2347], ["H", "2i", 0.2957, 0.1959, 0.6607], ["Cu", "1a", 0, 0, 0], ["C", "2i", 0.0992, 0.7602, 0.3426], ["C", "2i", 0.1251, 0.2862, 0.7061], ["O", "2i", 0.2535, 0.3486, 0.2543], ["O", "2i", 0.3461, 0.5751, 0.8432], ["O", "2i", 0.3927, 0.8419, 0.6097], ["O", "2i", 0.4362, 0.839, 0.9062], ["Cl", "2i", 0.4812, 0.7244, 0.775]], "relaxed_in": "r²SCAN+rVV10", "starting_structure": "a measured one from the Crystallography Open Database"}, "values": {"refractive_index_at_long_wavelengths": 1.57, "electronic_permittivity": 2.47, "refractive_index_at_589_nm": 1.58, "refractive_index_at_589_nm_by_polarisation": {"at 55° from b": 1.57, "at 33° from a": 1.58, "at 51° from c": 1.6}, "birefringence_at_long_wavelengths": 0.03, "birefringence_at_589_nm": 0.033, "abbe_number": 79, "onset_of_direct_absorption_at_1_per_μm_eV": 6.42, "onset_above_band_gap_eV": 2.44, "onset_of_direct_absorption_at_10_per_μm_eV": 6.98, "direct_absorption_at_589_nm_per_μm": 0, "efficiency_of_an_ideal_solar_cell_0.5_μm_thick_by_direct_absorption_percent": 0.0}, "ground_state": {"method": "r²SCAN+rVV10", "program": "dft", "energy_above_hull_meV_per_atom": 600, "magnetic_order": "ferromagnetic", "kind_of_order_is_decided_in_this_method": false}, "notes_on_the_results": {"notes": ["Every transition is moved up by 2.63 eV, which makes the least direct gap 5.14 eV, as in HSE06. The band gap in HSE06 is 3.97 eV, and without a phonon or the flip of a spin nothing is absorbed between the two.", "The transition across r²SCAN+rVV10's least direct gap, at the zone-boundary point k = (0.5, 0.5, 0), is forbidden or nearly so: its Kane energy 2|p|²/m is under 0.01 eV. The first transition at that point whose mean Kane energy is 1 eV or more lies 2.28 eV higher.", "Direct absorption that is under 1 per μm, but can still matter in a thick piece, begins at the least direct gap of 5.14 eV.", "Some polarisation reaches 1 per μm at 6.40 eV, and each has done so by 8.40 eV. But they don't all reach it at once until 8.63 eV.", "Up to 12 eV, the mean ε₂, smoothed by 0.1 eV, has peaks of 1.6 at 7.4 eV and 2.9 at 11.5 eV.", "The shift exceeds the gap that it corrects, so the strength of the absorption near the edge is uncertain. Where that absorption is strong, the index is uncertain too, even at long wavelengths. In a magnet one shift for all transitions is crude, and those within an ion's own shell, which colour many such crystals, are missing.", "The remaining notes are on the crystal's structure and ground state.", "Its volume ends 8% smaller than in the measured structure from which it began. The calculation leaves out thermal and zero-point expansion.", "The magnetic order is undecided, since the lowest states are too close to rank with confidence.", "The gap depends on the order: in r²SCAN+rVV10 and on the same k-points, another state, with opposed spins and no net moment, has a gap that is 0.05 eV wider."]}, "run_times": {"this_property": ["HSE06 single point with band energies (35 atoms, 24 k-points, bands at 7 k-points, spin-polarised): 32 s on 16 vCPUs (AMD EPYC).", "r²SCAN+rVV10 single point with independent-particle optics (35 atoms, 144 k-points, 146 bands, k·p interpolation between the k-points, spin-polarised): 74 s on 16 vCPUs (AMD EPYC).", "r²SCAN+rVV10 single point with independent-particle optics (35 atoms, 144 k-points, 1 k-point for the optics, 48 empty bands, spin-polarised): 2.0 min on 16 vCPUs (Intel Xeon).", "Together these used 60 vCPU-minutes."]}}